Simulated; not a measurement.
{"formula": "CuTiF6", "space_group": "P-1", "property": "Bader charges", "method": {"name": "r²SCAN+U (U = 3 eV on Cu and 1.4 eV on Ti), with Bader's analysis of the density", "program": "our DFT code", "known_error": "In our tests on over 100 crystals, our DFT code's and VASP's mean charges of an element differed by 0.01 e in the median, and by about 0.3 e at most, in perchlorates, where our DFT code's match a calculation with all the electrons."}, "notes": ["A Bader charge is not an oxidation state: in a salt it's usually smaller, and in an alloy it also counts how the atoms share the space.", "Our own script averages the atoms' charges, and gives any maximum of the density on a bond between two like atoms of a non-metal or metalloid to those atoms.", "The remaining notes are on the crystal's structure and ground state.", "In our tests on five chlorides and bromides, the gap in r²SCAN with a U was up to 1.5 eV too narrow. We have tested no fluoride, whose gap may be several eV too narrow.", "r²SCAN+U can choose the wrong magnetic order, or give one to a crystal that really has none."], "values": {"mean_charges_e": {"Cu": 1.52, "Ti": 2.6, "F": -0.69}, "mean_basin_volumes_Å3": {"Cu": 8.7, "Ti": 6.5, "F": 14.3}}, "structure": {"cell": {"a": 5.006, "b": 5.098, "c": 5.302, "alpha": 62.53, "beta": 89.9, "gamma": 61.62}, "sites": [["Cu", "1a", 0, 0, 0], ["Ti", "1f", 0.5, 0, 0.5], ["F", "2i", 0.1439, 0.1121, 0.2507], ["F", "2i", 0.2498, 0.119, 0.7427], ["F", "2i", 0.3959, 0.4553, 0.2712]], "relaxed_in": "r²SCAN+U (U = 3 eV on Cu and 1.4 eV on Ti)", "starting_structure": "a calculated one from the Materials Project"}, "ground_state": {"method": "r²SCAN+U", "program": "our DFT code", "energy_above_hull_meV_per_atom": 0, "magnetic_order": "antiferromagnetic"}, "run_times": {"this_property": ["Our DFT code, r²SCAN+U single point with Bader charges (16 atoms, 196 k-points, spin-polarised): 29 s on 16 vCPUs (AMD EPYC)."]}}